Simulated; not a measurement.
{"formula": "Ni8Pt2Cu", "space_group": "C2/m", "property": "relaxed structure and formation energy", "method": {"name": "r²SCAN", "program": "dft", "known_error": "On magnetic metals in our tests, it missed measured formation enthalpies by 0.08 eV per atom and volumes by 2% on average. Its competing phases and elements may have used any of our builds. Put on one zero, their energies agreed within 0.13 meV per atom in nine of ten, but about one magnetic run in fifty ended in another state."}, "notes": ["A learned potential took the relaxation's first steps, and DFT finished it. No distortion of lower symmetry was looked for, except any that an order of spins or orbitals brings, so the crystal may be unstable against one.", "The values with spin–orbit coupling rest on a further run, with no atom moved and the spins started along c. All the others leave it out.", "The hull is built from a list of measured and predicted phases of these elements, in the same method. Most of those were relaxed by a learned potential and then loosely by DFT, which in a few left the potential's cell as it was.", "In our tests the cohesive energies of 22 transition metals missed by 0.4 eV per atom on average, and a compound carries its elements' errors in proportion.", "The states at the Fermi level are averaged over about 0.1 eV.", "A label such as Ni1 counts that element's sites, in the structure's order.", "The formation energy is relative to ferromagnetic fcc Ni, fcc Pt and fcc Cu.", "Our list of phases has no other structure of this formula, so none was compared.", "r²SCAN can give a metal moments that are too large, or that the real one lacks, and can choose the wrong order."], "structure": {"cell": {"a": 12.914, "b": 3.621, "c": 5.688, "beta": 106.22}, "sites": [["Ni", "4i", 0.0858, 0, 0.4535], ["Ni", "4i", 0.1753, 0, 0.9075], ["Ni", "4i", 0.3678, 0, 0.8264], ["Ni", "4i", 0.4586, 0, 0.2738], ["Pt", "4i", 0.2754, 0, 0.3516], ["Cu", "2a", 0, 0, 0]], "relaxed_in": "r²SCAN", "before_relaxation": {"source": "a calculated one from the Alexandria database", "space_group": "C2/m", "cell": {"a": 13.01, "b": 3.654, "c": 5.755, "beta": 106.07}, "sites": [["Ni", "4i", 0.0858, 0, 0.4518], ["Ni", "4i", 0.177, 0, 0.9091], ["Ni", "4i", 0.3673, 0, 0.8264], ["Ni", "4i", 0.4587, 0, 0.2744], ["Pt", "4i", 0.2756, 0, 0.3535], ["Cu", "2a", 0, 0, 0]]}}, "values": {"formation_energy_eV_per_atom": -0.024, "energy_above_hull_meV_per_atom": 49, "cohesive_energy_eV_per_atom": 4.79, "band_gap_eV": 0.0, "states_at_fermi_level_per_eV_per_atom": 0.99, "unenhanced_sommerfeld_coefficient_mJ_per_K2_per_mol_of_atoms": 2.34, "density_g_per_cm3": 12.01, "volume_Å3_per_atom": 11.61, "magnetic_order": "ferromagnetic", "kind_of_order_is_decided_in_this_method": true, "net_moment_μB_per_formula_unit": 6.52, "formation_energy_with_spin_orbit_eV_per_atom": -0.023, "band_gap_with_spin_orbit_eV": 0.0, "states_at_fermi_level_with_spin_orbit_per_eV_per_atom": 1.03, "dimensions_of_bonding": 3, "is_polar": false, "nearest_neighbours_Å": {"Ni–Ni": 2.42, "Ni–Cu": 2.46, "Ni–Pt": 2.5}, "neighbours": {"Ni1": "8 Ni at 2.42 to 2.59 Å, 1 Cu at 2.51 Å and 3 Pt (2 at 2.57 and 1 at 2.67 Å) [cuboctahedron]", "Ni2": "1 Cu at 2.46 Å, 3 Pt (1 at 2.50 and 2 at 2.53 Å) and 8 Ni (5 at 2.52, 2 at 2.64 and 1 at 2.65 Å) [cuboctahedron]", "Ni3": "7 Ni at 2.46 to 2.65 Å, 2 Cu at 2.50 Å and 3 Pt (2 at 2.58 and 1 at 2.63 Å) [cuboctahedron]", "Ni4": "9 Ni at 2.46 to 2.55 Å, 1 Pt at 2.53 Å and 2 Cu at 2.54 Å [cuboctahedron]", "Pt": "10 Ni at 2.50 to 2.67 Å and 2 Pt at 2.68 Å [cuboctahedron]", "Cu": "12 Ni at 2.46 to 2.54 Å [cuboctahedron]"}, "shortest_distances_of_other_pairs_Å": {"Pt–Cu": 3.56, "Cu–Cu": 3.62}, "lowest_mixture_of_other_formulas": [{"formula": "Ni3Pt", "space_group": "Pm-3m", "share_of_atoms": 0.606, "formation_energy_eV_per_atom": -0.09, "structure_is_from": "the Materials Project"}, {"formula": "Ni", "share_of_atoms": 0.273}, {"formula": "PtCu3", "space_group": "Pm-3m", "share_of_atoms": 0.121, "formation_energy_eV_per_atom": -0.158, "structure_is_from": "the Materials Project"}], "energy_above_that_mixture_meV_per_atom": 49}, "run_times": {"relaxation_and_ground_state": ["The learned potential PET-OMat, first guess at the structure, which DFT may not use (11 atoms): 9 s on 4 vCPUs (AMD EPYC).", "r²SCAN single point, 2 runs (11 atoms): 27 s (80 k-points, spin-polarised) and 29 s (392 k-points, light settings) on 4 vCPUs (Intel Xeon).", "r²SCAN single point, 46 runs (spin-polarised): from 10 s (11 atoms, 392 k-points, light settings) to 4.1 min (44 atoms, 108 k-points, light settings) on 16 vCPUs, summing to 31 min.", "r²SCAN relaxation, 4 runs (spin-polarised): from 24 s (11 atoms, 336 k-points, 5 steps) to 1.7 min (22 atoms, 144 k-points, 6 steps) on 16 vCPUs, summing to 3.9 min.", "r²SCAN single point, 3 runs (11 atoms, 392 k-points, spin-polarised, light settings): 92 s to 6.5 min each on 16 vCPUs, summing to 9.6 min.", "r²SCAN single point with band energies, 2 runs (11 atoms, 768 k-points, spin-polarised): 37 s (bands at 249 k-points) and 44 s (bands at 250 k-points) on 16 vCPUs (AMD EPYC).", "r²SCAN single point with density of states (11 atoms, 196 k-points, 1,568-point k-mesh for the density of states, spin-polarised): 26 s on 16 vCPUs (AMD EPYC).", "r²SCAN+SOC single point with density of states (11 atoms, 196 k-points, 1,568-point k-mesh for the density of states): 2.1 min on 16 vCPUs (AMD EPYC).", "Together these used 13 vCPU-hours."]}}